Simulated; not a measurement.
{"formula": "Y2IrSb", "space_group": "Amm2", "property": "Mössbauer parameters", "of": {"nucleus": "193Ir"}, "method": {"name": "r²SCAN", "program": "dft", "known_error": "These runs use's own PAW data, which differ from the ground state's."}, "notes": ["Spin–orbit coupling is left out, which can move the gradients at and beside Ir and Sb. In our tests it moved some heavy elements' by next to nothing, and Bi's in Bi₂Se₃ by over half."], "structure": {"cell": {"a": 4.285, "b": 4.061, "c": 11.156}, "sites": [["Y", "2a", 0, 0, 0], ["Y", "2b", 0.5, 0, 0.291], ["Ir", "2a", 0, 0, 0.747], ["Sb", "2b", 0.5, 0, 0.576]], "relaxed_in": "r²SCAN", "starting_structure": "a calculated one from the Alexandria database"}, "values": {"sites": {"Ir": {"isomer_shift_mm_per_s": 1.5, "quadrupole_splitting_mm_per_s": 3.84, "Vzz_1e21_V_per_m2": 24.7, "asymmetry": 0.23, "Vzz_axis": "along b"}}}, "ground_state": {"method": "r²SCAN", "program": "dft", "energy_above_hull_meV_per_atom": 111, "magnetic_order": "none"}, "notes_on_the_results": {"notes": ["The parameters are for atoms at rest. Velocities are for the γ ray of 73 keV. The splitting has the sign of eQVzz, for the ground level's tabulated quadrupole moment Q of +751 mb (Stone, IAEA, INDC(NDS)-0833, 2021).", "By Löwdin's projections in the DFT code, Ir's d orbitals hold 8.21 electrons, and dxy + dx²−y² − (dxz + dyz)/2 − dz² is −0.10, with z along the axis of Vzz. These counts move charge from anions to cations, so they compare only between sites with like neighbours, and to about 0.03 electron. A positive imbalance makes Vzz more positive, but uneven p orbitals, which aren't counted, often outweigh it.", "The isomer shift is against Ir metal, from the density at the nucleus by a straight line that is fitted to the measured shifts of 7 sites. So few sites make the known error itself unsure, and five of them are complex ions, which we calculated in salts of our own choice."]}, "run_times": {"this_property": ["r²SCAN single point with electric field gradients (4 atoms, 10,200 k-points): 4.8 min on 4 vCPUs (Intel Xeon).", "r²SCAN single point with electric field gradients on a coarser k-mesh as a check (4 atoms, 4,200 k-points): 2.1 min on 4 vCPUs (Intel Xeon).", "r²SCAN single point (4 atoms, 2,112 k-points): 53 s on 4 vCPUs (Intel Xeon).", "Together these used 31 vCPU-minutes."]}}